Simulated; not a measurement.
{"formula": "La2YRh4Sb3", "space_group": "P-4m2", "property": "magnetic ground state among collinear orders", "method": {"name": "r²SCAN", "program": "dft", "known_error": "On metals with no moment on V to Ni or in an f shell in our tests, it told rightly whether a magnet has a net moment or is an antiferromagnet in 4 of 7, gave moments to 7 of 18 that have no magnetic order, and made weak magnets' moments several times too large. Its competing phases and elements may have used any of our builds. Put on one zero, their energies agreed within 0.13 meV per atom in nine of ten, but about one magnetic run in fifty ended in another state."}, "notes": ["The moments are spins alone, and a site's is that within a sphere whose radius is about 0.4 of its atom's shortest bond.", "A label such as Rh1 counts that element's sites, in the structure's order.", "The values with spin–orbit coupling rest on a further run, with no atom moved and the spins started along c. All the others leave it out.", "The polarisation is averaged over about 0.1 eV.", "The magnetic orders were compared without spin–orbit coupling, which is strong on Rh, and can change which is lowest."], "caution": "Some of these results are doubtful; see the notes after them.", "structure": {"cell": {"a": 4.472, "c": 11.174}, "sites": [["La", "2g", 0, 0.5, 0.2713], ["Y", "1a", 0, 0, 0], ["Rh", "1c", 0.5, 0.5, 0.5], ["Rh", "1d", 0, 0, 0.5], ["Rh", "2g", 0, 0.5, 0.8567], ["Sb", "1b", 0.5, 0.5, 0], ["Sb", "2g", 0, 0.5, 0.6267]], "relaxed_in": "r²SCAN", "starting_structure": "a calculated one from the Alexandria database"}, "values": {"magnetic_order": "ferromagnetic", "kind_of_order_is_decided_in_this_method": false, "net_moment_μB_per_formula_unit": 0.96, "magnetisation_T": 0.05, "site_moments_μB": {"Rh1": 0.4, "Rh2": 0.39}, "spin_polarisation_at_fermi_level_percent": 36, "with_spin_orbit": {"sizes_of_spin_moments_μB": {"Rh": {"from": 0.01, "to": 0.39}}, "net_spin_moment_μB_per_formula_unit": 0.89}, "without_it_on_the_same_k_points": {"sizes_of_spin_moments_μB": {"Rh": {"from": 0.01, "to": 0.4}}, "net_spin_moment_μB_per_formula_unit": 0.91}, "list_of_orders": [{"order": "parallel spins", "energy_meV_per_magnetic_atom": 0}, {"order": "spins opposed in none of the Rh1–Rh2 pairs at 3.16 Å, none of the Rh1–Rh1 pairs at 4.47 Å and all at 11.17 Å", "energy_meV_per_magnetic_atom": 0.8}, {"order": "spins opposed in all of the Rh1–Rh1 pairs at 4.47 Å and none at 11.17 Å (0.4 μB on only half of the Rh)", "energy_meV_per_magnetic_atom": 14.0}]}, "ground_state": {"method": "r²SCAN", "program": "dft", "energy_above_hull_meV_per_atom": 29}, "notes_on_the_results": {"notes": ["By their coarse meshes of k-points, the list's energies can be several meV off.", "The magnetic order is undecided, since the lowest states are too close to rank with confidence. One of them has opposed spins and no net moment, and the values are for another. DFT often gives a metal weak moments that the real one lacks, so this one's may not be real.", "This is the lowest state found from 11 collinear starts. The list's distances and energies, per magnetic atom, are from rougher runs with fewer k-points, on the structure relaxed from parallel spins. With the full k-points, and relaxed only where that promised a gain, the best other state lies 0.8 meV per magnetic atom higher. The list leaves out further states, from +14.2 up. The atoms that count as magnetic here are half of the Rh."]}}